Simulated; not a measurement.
{"material": "amorphous Zr₀.₇Si₀.₃O₁.₇₁N₀.₁₉ on 4H-SiC", "family": "amorphous insulators on GaN and silicon carbide", "design": {"channel": "4H-SiC", "host": "Zr", "guest": "Si", "share": 0.3, "nitrogen": 0.1}, "what": "one cell of amorphous Zr₀.₇Si₀.₃O₁.₇₁N₀.₁₉", "formula": "Zr25N6O63Si11", "method": "Quenched from the melt with the learned potential PET-MAD, which also gave the vibrations, and relaxed with its cell in r²SCAN (our DFT code). The gap with vibrations is from one snapshot, so its difference from the gap at rest is noisy. A gap is at Γ. It passes over one filled level for every 20 anions, and up to as many empty ones that are spread over fewer than ten atoms. The optical permittivity is from r²SCAN in VASP.", "check_against_measurements": {"summary": "Barriers for holes were compared with 18 photoemission values from three groups, mostly of simple oxides on GaN. A change of insulator within one group's values was 0.63 eV off, against 1.03 eV for predicting no change, but among the metal oxides alone it was hardly better than predicting no change. Barriers for electrons failed the same check (1.6 eV off, no better than no change), and oxynitrides, the interface's own dipole and the other properties are unchecked.", "properties": {"barrier for holes": {"bar": "missed, with an error in a change of 0.63 eV, where 0.5 was allowed and predicting no change gives 1.03", "least_change_taken_as_resolved": "0.65 eV"}}, "failed": {"barrier for electrons": "an error in a change of 1.63 eV, against a bar of 0.50 and 1.60 for predicting no change"}}, "known_limit": "Against 12 measured cases on GaN and SiC, ten of this method's conduction edges were within about 0.8 eV, as often high as low. MgO's was about 3 eV too low, and that of an oxide of Al and Ti 1.5 eV too high. So a change in the barrier for electrons between insulators was no better than predicting none.", "caveats": ["By our own rule, a cell is partly crystallised if its cations' strongest Bragg peak is over half a perfect crystal's. Glassy ones have 0.15 to 0.4 of it, and some lie between.", "The hybrid's gaps of these glasses can miss those of real films by about 2 eV either way. Silica's is 9.9 eV against a measured 8.9 (Afanas'ev and Stesmans, 2000), and MgO's barriers on GaN are 2.3 eV for holes and 0.1 for electrons, against a measured 1.2 and 2.8 (Supardan and colleagues, 2019)."], "quench_ps": 13.8, "partly_crystallised": false, "density_g_cm3": 4.21, "optical_permittivity_zz": 3.809, "gap_ev": {"r2scan": 3.658, "hse06": 4.574, "dielectric_dependent_pbe0": 5.442, "dielectric_dependent_pbe0_with_vibrations": 5.265}, "cations": {"Si": {"anions_around": 4.0, "median_bond_angstrom": 1.631}, "Zr": {"anions_around": 6.08, "median_bond_angstrom": 2.114}}, "largest_force_left_ev_angstrom": 0.034, "structure_from_learned_potential": {"lattice_angstrom": [[11.378, 0.0, 0.0], [0.0, 11.378, 0.0], [0.0, 0.0, 11.378]], "sites_fractional": [["Si", 0.1409, 0.8857, 0.0896], ["O", 0.7531, 0.591, 0.483], ["O", 0.4973, 0.3415, 0.8081], ["Si", 0.1618, 0.6105, 0.0316], ["O", 0.4644, 0.8859, 0.2672], ["O", 0.1447, 0.2006, 0.0381], ["O", 0.6654, 0.1433, 0.6044], ["Zr", 0.7621, 0.2845, 0.5465], ["O", 0.6362, 0.9561, 0.4389], ["O", 0.5793, 0.155, 0.9373], ["O", 0.4467, 0.73, 0.0751], ["O", 0.2416, 0.3343, 0.2951], ["O", 0.0431, 0.5371, 0.0071], ["O", 0.034, 0.9259, 0.1831], ["Zr", 0.4321, 0.7412, 0.6444], ["Si", 0.915, 0.8683, 0.63], ["Zr", 0.4754, 0.788, 0.9172], ["O", 0.7692, 0.1141, 0.8342], ["Si", 0.4137, 0.4381, 0.5355], ["Zr", 0.7731, 0.5951, 0.1978], ["O", 0.0353, 0.677, 0.4928], ["Si", 0.8968, 0.1129, 0.7642], ["Zr", 0.0091, 0.8092, 0.3481], ["O", 0.5078, 0.1792, 0.398], ["O", 0.6953, 0.3745, 0.8895], ["O", 0.8996, 0.4156, 0.5548], ["O", 0.3636, 0.2989, 0.9681], ["Zr", 0.6895, 0.0111, 0.9681], ["N", 0.1662, 0.7097, 0.3004], ["O", 0.0196, 0.8009, 0.7019], ["O", 0.6087, 0.9933, 0.1299], ["O", 0.9537, 0.4278, 0.7849], ["Zr", 0.5239, 0.0507, 0.5244], ["Zr", 0.8939, 0.4603, 0.9473], ["O", 0.413, 0.9625, 0.9505], ["Zr", 0.3486, 0.0004, 0.7707], ["O", 0.9998, 0.1236, 0.8621], ["N", 0.2566, 0.5297, 0.1242], ["O", 0.8455, 0.9914, 0.0489], ["Zr", 0.225, 0.5435, 0.3088], ["Si", 0.3055, 0.5875, 0.8019], ["O", 0.3277, 0.756, 0.5036], ["Si", 0.9732, 0.3524, 0.6675], ["Zr", 0.4422, 0.5624, 0.1276], ["Zr", 0.1981, 0.3191, 0.4732], ["Zr", 0.4214, 0.9923, 0.1265], ["O", 0.5876, 0.7184, 0.5434], ["Zr", 0.8293, 0.2853, 0.2064], ["N", 0.8953, 0.2239, 0.6653], ["O", 0.2954, 0.4872, 0.4714], ["Zr", 0.5453, 0.3239, 0.005], ["Zr", 0.3101, 0.8163, 0.3352], ["Zr", 0.3287, 0.2838, 0.7837], ["Zr", 0.9363, 0.5412, 0.4256], ["O", 0.2794, 0.4501, 0.7885], ["O", 0.2194, 0.9536, 0.6284], ["O", 0.7929, 0.5825, 0.0293], ["O", 0.1074, 0.3415, 0.624], ["O", 0.6617, 0.2698, 0.1473], ["O", 0.4778, 0.9173, 0.6442], ["O", 0.8626, 0.4533, 0.275], ["O", 0.7033, 0.6093, 0.7185], ["O", 0.4499, 0.3723, 0.1652], ["N", 0.6581, 0.7189, 0.2738], ["O", 0.6217, 0.4995, 0.2461], ["O", 0.2607, 0.9072, 0.1656], ["O", 0.2395, 0.637, 0.9155], ["O", 0.7985, 0.7885, 0.6174], ["Zr", 0.5868, 0.4997, 0.7892], ["O", 0.1231, 0.7483, 0.0627], ["O", 0.9092, 0.1299, 0.2265], ["O", 0.634, 0.8628, 0.9005], ["O", 0.3568, 0.3155, 0.5858], ["O", 0.1348, 0.974, 0.9788], ["O", 0.9068, 0.6734, 0.2967], ["O", 0.8378, 0.9108, 0.2697], ["O", 0.4732, 0.5312, 0.622], ["O", 0.1798, 0.143, 0.4795], ["O", 0.534, 0.5044, 0.9859], ["O", 0.9613, 0.8937, 0.4979], ["O", 0.3611, 0.9982, 0.4479], ["O", 0.2511, 0.6537, 0.6841], ["O", 0.406, 0.6279, 0.3057], ["Si", 0.1277, 0.1114, 0.9266], ["Zr", 0.1513, 0.7707, 0.5956], ["O", 0.4568, 0.137, 0.7164], ["O", 0.0833, 0.4527, 0.3935], ["O", 0.8947, 0.3287, 0.0539], ["N", 0.4529, 0.6354, 0.8103], ["Zr", 0.6506, 0.8942, 0.2812], ["O", 0.8907, 0.9872, 0.6998], ["Zr", 0.5598, 0.3062, 0.3015], ["Si", 0.2286, 0.0126, 0.4958], ["Zr", 0.6256, 0.2177, 0.7669], ["Si", 0.7177, 0.676, 0.595], ["N", 0.2347, 0.132, 0.8243], ["O", 0.6608, 0.367, 0.6577], ["O", 0.3466, 0.8256, 0.7912], ["O", 0.7319, 0.2833, 0.3713], ["Si", 0.9039, 0.9974, 0.1771], ["O", 0.3731, 0.1489, 0.1656], ["O", 0.1649, 0.9072, 0.4167], ["Zr", 0.274, 0.2891, 0.1241], ["Zr", 0.5738, 0.6111, 0.3853], ["O", 0.5134, 0.427, 0.4309]]}, "structure_after_r2scan": {"lattice_angstrom": [[11.203, -0.063, -0.396], [-0.063, 11.369, 0.016], [-0.396, 0.016, 11.413]], "sites_fractional": [["Si", 0.1346, 0.8836, 0.0857], ["O", 0.7562, 0.5807, 0.4918], ["O", 0.4887, 0.3457, 0.8079], ["Si", 0.1616, 0.6132, 0.022], ["O", 0.4665, 0.8923, 0.2706], ["O", 0.1476, 0.1909, 0.0384], ["O", 0.6603, 0.1498, 0.6084], ["Zr", 0.7572, 0.2919, 0.5515], ["O", 0.6464, 0.9509, 0.4438], ["O", 0.5759, 0.1569, 0.9361], ["O", 0.4486, 0.732, 0.0728], ["O", 0.239, 0.3364, 0.2915], ["O", 0.0424, 0.5367, 0.9932], ["O", 0.0318, 0.9208, 0.176], ["Zr", 0.4399, 0.7376, 0.6405], ["Si", 0.923, 0.8665, 0.637], ["Zr", 0.4567, 0.7911, 0.9152], ["O", 0.7598, 0.1109, 0.8294], ["Si", 0.4258, 0.4376, 0.5335], ["Zr", 0.7734, 0.5926, 0.1927], ["O", 0.0426, 0.6801, 0.4996], ["Si", 0.8861, 0.1085, 0.7617], ["Zr", 0.0118, 0.8097, 0.3563], ["O", 0.5144, 0.1735, 0.4], ["O", 0.6973, 0.3754, 0.8939], ["O", 0.9135, 0.4098, 0.5586], ["O", 0.3566, 0.2929, 0.9646], ["Zr", 0.6816, 0.0115, 0.9662], ["N", 0.165, 0.7139, 0.3013], ["O", 0.029, 0.8045, 0.7199], ["O", 0.607, 0.9906, 0.1284], ["O", 0.9633, 0.4087, 0.7921], ["Zr", 0.5323, 0.0403, 0.5253], ["Zr", 0.8877, 0.451, 0.9439], ["O", 0.3982, 0.9626, 0.9464], ["Zr", 0.3386, 0.0054, 0.7641], ["O", 0.9903, 0.1227, 0.8654], ["N", 0.2571, 0.5334, 0.12], ["O", 0.8395, 0.9947, 0.0528], ["Zr", 0.2275, 0.55, 0.3025], ["Si", 0.3016, 0.5879, 0.8014], ["O", 0.3208, 0.7667, 0.5082], ["Si", 0.986, 0.3402, 0.673], ["Zr", 0.446, 0.5647, 0.1268], ["Zr", 0.1988, 0.3273, 0.4691], ["Zr", 0.4197, 0.9952, 0.1249], ["O", 0.5908, 0.7129, 0.5402], ["Zr", 0.8312, 0.2843, 0.213], ["N", 0.8958, 0.2174, 0.6617], ["O", 0.3065, 0.4901, 0.4637], ["Zr", 0.5365, 0.323, 0.0044], ["Zr", 0.3094, 0.827, 0.3373], ["Zr", 0.3116, 0.2871, 0.7757], ["Zr", 0.9403, 0.5427, 0.4333], ["O", 0.272, 0.4511, 0.8052], ["O", 0.2139, 0.968, 0.6137], ["O", 0.7942, 0.5771, 0.0268], ["O", 0.1246, 0.3266, 0.6383], ["O", 0.6584, 0.2678, 0.1502], ["O", 0.4903, 0.9111, 0.6511], ["O", 0.8601, 0.4541, 0.2801], ["O", 0.7078, 0.6095, 0.7261], ["O", 0.4468, 0.3749, 0.1618], ["N", 0.6628, 0.7194, 0.2723], ["O", 0.618, 0.5015, 0.242], ["O", 0.2606, 0.9085, 0.1624], ["O", 0.2413, 0.6486, 0.9111], ["O", 0.8108, 0.7783, 0.6126], ["Zr", 0.5873, 0.5021, 0.7961], ["O", 0.1191, 0.7468, 0.0558], ["O", 0.9188, 0.1311, 0.2314], ["O", 0.6185, 0.8612, 0.9035], ["O", 0.3612, 0.3197, 0.5839], ["O", 0.1286, 0.9681, 0.9723], ["O", 0.9062, 0.672, 0.3009], ["O", 0.8459, 0.915, 0.2768], ["O", 0.4813, 0.5302, 0.6271], ["O", 0.1778, 0.1531, 0.4646], ["O", 0.5315, 0.5035, 0.9872], ["O", 0.9823, 0.8929, 0.5137], ["O", 0.3606, 0.0004, 0.4472], ["O", 0.2463, 0.635, 0.6742], ["O", 0.4081, 0.6322, 0.3047], ["Si", 0.1247, 0.1058, 0.9241], ["Zr", 0.1598, 0.7797, 0.6185], ["O", 0.4462, 0.1379, 0.7135], ["O", 0.0869, 0.4577, 0.3957], ["O", 0.8965, 0.3319, 0.0658], ["N", 0.4495, 0.6397, 0.8091], ["Zr", 0.6555, 0.8947, 0.2835], ["O", 0.8798, 0.9812, 0.7007], ["Zr", 0.5576, 0.2988, 0.3007], ["Si", 0.2243, 0.0221, 0.4814], ["Zr", 0.6159, 0.2218, 0.7664], ["Si", 0.7225, 0.6683, 0.5996], ["N", 0.2261, 0.1299, 0.822], ["O", 0.6601, 0.3695, 0.6661], ["O", 0.3213, 0.8262, 0.765], ["O", 0.735, 0.2823, 0.3737], ["Si", 0.9078, 0.999, 0.1807], ["O", 0.3867, 0.1547, 0.1691], ["O", 0.1608, 0.9264, 0.3895], ["Zr", 0.2737, 0.2905, 0.1238], ["Zr", 0.5822, 0.6106, 0.3805], ["O", 0.524, 0.4223, 0.434]]}, "run_times": ["r²SCAN and HSE06 on the channel's crystal in our DFT code (8 atoms): 8 s on 16 vCPUs (Intel Xeon).", "melt, quench and vibrations of the glass with PET-MAD, 6 runs (105 atoms): 953 to 1,936 s each on 4 vCPUs (AMD EPYC, Intel Xeon).", "r²SCAN relaxation of the glass in our DFT code, 6 runs (105 atoms): 197 to 907 s each on 16 vCPUs (AMD EPYC, Intel Xeon).", "levels of the glass in our DFT code, once with HSE06 and twice with dielectric-dependent PBE0, 6 runs (105 atoms): 199 to 550 s each on 16 vCPUs (AMD EPYC, Intel Xeon).", "melt and quench of the insulator on the channel with PET-MAD, 10 runs (278 atoms): 1,479 to 4,851 s each on 16 vCPUs (AMD EPYC).", "r²SCAN relaxation of the stack in our DFT code, 10 runs (374 atoms): 189 to 527 s each on 16 vCPUs (AMD EPYC, Intel Xeon)."]}